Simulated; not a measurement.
{"formula": "SrRuOsO6", "space_group": "P312", "property": "effective masses", "method": {"name": "r²SCAN without spin–orbit coupling or phonons, as the bare bands' conductivity masses, averaged over each edge's carriers at 300 K", "program": "The DFT code and BoltzTraP2 26.3.1"}, "notes": ["A carrier's mass is the harmonic mean over directions.", "The distance to the next band is the least at one k-point, among the states within 0.1 eV of the edge.", "A density-of-states mass is that of one band with both spins which would hold as many carriers.", "Spin–orbit coupling on its heavy atoms can change the masses markedly.", "The moments are held in their order, which a real crystal may have lost at 300 K. Another order, even of nearly the same energy, can halve or double a heavy mass.", "Coordinates of k are in the reciprocal axes of the conventional cell.", "The remaining notes are on the crystal's structure and ground state.", "The magnetic orders were compared without spin–orbit coupling, which is strong on Ru and Os, and can change which is lowest.", "r²SCAN can choose the wrong magnetic order, or give one to a crystal that really has none."], "caution": "Some of these results are doubtful; see the notes after them.", "values": {"electron_mass_mₑ": 5.3, "electron_masses_by_direction_mₑ": {"in the ab plane": 13, "along c": 2.4}, "electron_density_of_states_mass_mₑ": 3.7, "effective_density_of_conduction_states_at_300_K_per_cm3": 1.8e+20, "conduction_bottom_at": "Γ", "distance_to_the_next_conduction_band_of_its_spin_eV": 0.14, "distance_to_the_conduction_bottom_of_the_other_spin_eV": 0.46, "hole_mass_mₑ": 0.89, "hole_masses_by_direction_mₑ": {"in the ab plane": 0.68, "along c": 2.3}, "hole_density_of_states_mass_mₑ": 0.95, "effective_density_of_valence_states_at_300_K_per_cm3": 2.3e+19, "valence_top_at": "near k = (0.67, −0.33, 0.03)", "distance_to_the_next_valence_band_of_its_spin_eV": 0.48, "distance_to_the_valence_top_of_the_other_spin_eV": 0.67}, "structure": {"cell": {"a": 5.25, "c": 5.231}, "sites": [["Sr", "1a", 0, 0, 0], ["Ru", "1d", "1/3", "2/3", 0.5], ["Os", "1f", "2/3", "1/3", 0.5], ["O", "6l", 0.3797, 0.0025, 0.3002]], "relaxed_in": "r²SCAN", "starting_structure": "a calculated one from the Alexandria database"}, "ground_state": {"method": "r²SCAN", "program": "dft", "energy_above_hull_meV_per_atom": 0, "magnetic_order": "ferrimagnetic"}, "notes_on_the_results": {"notes": ["The gap of these bands, 0.37 eV, is well under HSE06's, 1.33, but HSE06 can overstate the gaps of such compounds, so either may be the nearer.", "The real crystal may be a metal, without these band edges.", "The remaining notes are on the crystal's structure and ground state.", "Without a U, the gap in r²SCAN of a compound with moments on an open d shell can be several times too narrow."], "on_the_method": {"known_error": "We have no test on magnets or on bands as narrow as its electrons', whose masses depend strongly on the functional, and whose real carriers often hop as small polarons."}}, "run_times": {"this_property": ["r²SCAN single point with band energies, 5 runs (9 atoms, 384 k-points, spin-polarised): from 15 s (bands at 65 k-points) to 38 s (bands at 320 k-points) on 16 vCPUs (Intel Xeon), summing to 2.3 min.", "r²SCAN single point with band energies (9 atoms, 384 k-points, bands at 1 k-point, spin-polarised): 46 s on 4 vCPUs (Intel Xeon).", "BoltzTraP2, band interpolation and Boltzmann transport (9 atoms, 6 bands, 422 irreducible k-points): 7 s on 4 vCPUs (AMD EPYC).", "Together these used 41 vCPU-minutes."]}}